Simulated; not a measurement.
{"formula": "BaSi2O5", "space_group": "C2/c", "property": "large polarons", "method": {"name": "r²SCAN, by Fröhlich's model and Feynman's solution of it, from the band masses, the Born charges and the vibrations at Γ", "program": "dft", "known_error": "In our tests on six simple semiconductors and halides, the electrons' coupling lay within 20% of the value that follows from measurements in five (listed by Devreese, arXiv:cond-mat/0004497) and was half of it in CuCl (whose measured phonon we took from memory), and holes, edges of d or f bands and compounds of Pb, Bi or Po weren't tested."}, "notes": ["Masses are in electron masses, at the polar phonons' energy from each band edge, and α is the Fröhlich coupling. The model leaves out short-range forces, which can trap a carrier whatever its α.", "The remaining notes are on the crystal's structure and ground state.", "The gap in r²SCAN is typically 20 to 30% too narrow, by our tests."], "caution": "Some of these results are doubtful; see the notes after them.", "structure": {"cell": {"a": 23.231, "b": 4.657, "c": 13.655, "beta": 97.53}, "sites": [["Ba", "4a", 0, 0, 0], ["Ba", "8f", 0.1638, 0.4523, 0.4362], ["Si", "8f", 0.0664, 0.1069, 0.7711], ["Si", "8f", 0.1022, 0.4116, 0.1504], ["Si", "8f", 0.237, 0.3758, 0.1795], ["O", "4e", 0, 0.77, 0.25], ["O", "8f", 0.0705, 0.4665, 0.5498], ["O", "8f", 0.0693, 0.1217, 0.1807], ["O", "8f", 0.0864, 0.0064, 0.3789], ["O", "8f", 0.1077, 0.3792, 0.7476], ["O", "8f", 0.1687, 0.322, 0.1355], ["O", "8f", 0.2297, 0.0072, 0.9061], ["O", "8f", 0.2369, 0.4354, 0.7806]], "relaxed_in": "r²SCAN", "starting_structure": "a measured one from the Crystallography Open Database"}, "values": {"electron_frohlich_coupling": 3.48, "electron_polaron_binding_meV": 162, "electron_polaron_mass_m_e": 1.1, "hole_frohlich_coupling": 12.0, "hole_polaron_binding_meV": null, "hole_polaron_mass_m_e": null, "mean_longitudinal_polar_phonon_meV": 44}, "ground_state": {"method": "r²SCAN", "program": "dft", "energy_above_hull_meV_per_atom": 0, "magnetic_order": "none"}, "notes_on_the_results": {"notes": ["ε∞ is 2.62 and ε₀ is 8.30, and 1/ε∞ − 1/ε₀, as a mean over directions, is 0.261. The longitudinal polar modes that screen most lie between 15 and 142 meV. One mean stands for them only roughly.", "Electrons, at Γ: the conductivity mass is 0.49, and α uses ⟨√m⟩² = 0.48. Summed over the polar modes, α is 3.48, and with a mean phonon of 44 meV the length √(ħ/2mω) is 13.4 Å. The polaron is bound by 162 meV, and its mass is 1.1.", "Holes, at Γ: the conductivity mass is 7.9, and α uses ⟨√m⟩² = 5.6. Summed over the polar modes, α is 12.00, and with a mean phonon of 44 meV the length √(ħ/2mω) is 3.9 Å. The polaron is bound by 802 meV, and its mass is 2500. By direction and band, the masses run from about 2.9 to 11 or more, so one mass stands for them only roughly. The polaron's binding and mass count as no value, since so strongly coupled a carrier may well trap itself and hop, which a large polaron's model doesn't describe.", "Each band within 0.12 eV of an edge is calculated out to 0.4 Å⁻¹ from it, and interpolated smoothly between the calculated directions. The conductivity mass is from the carriers' mean squared speed in those bands, by Boltzmann's weights. Their kT is set to two fifths of the phonons' energy, so that a parabolic band's current would be carried at that energy.", "For the coupling and the range of masses, a band is taken as a parabola in each direction, which understates α and the polaron's mass where it flattens further out. Where it doesn't reach the phonons' energy, the parabola is fitted where it comes nearest to that, and is rough. In the coupling, a split-off band counts by its Boltzmann factor at 300 K, or is left out if it's over 0.04 eV away and flat in some direction. A polaron's mass is the conductivity mass times the factor that Feynman's whole solution gives for the ellipsoid that best fits its band."]}, "run_times": {"this_property": ["r²SCAN DFPT Γ-point phonons, permittivity and Born charges with their ground state (48 atoms, 15 k-points, further k-points of its own for the field's response): 2.3 min on 16 vCPUs (AMD EPYC).", "r²SCAN single point with band energies (48 atoms, 15 k-points, bands at 105 k-points): 52 s on 16 vCPUs (AMD EPYC).", "Together these used 50 vCPU-minutes."]}}